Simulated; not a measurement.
{"formula": "Ba3ZrNb2O9", "space_group": "P-3m1", "property": "magnetic ground state among collinear orders", "method": {"name": "r²SCAN", "program": "dft", "known_error": "On oxides and halides that come out as metals without a U in our tests, it told rightly whether a magnet has a net moment or is an antiferromagnet in 25 of 44, and gave moments to 32 of 38 that have no magnetic order. Its competing phases and elements may have used one too. Put on one zero, their energies agreed within 0.13 meV per atom in nine of ten, but about one magnetic run in fifty ended in another state."}, "notes": ["The moments are spins alone, and a site's is that within a sphere whose radius is about 0.4 of its atom's shortest bond.", "The polarisation is averaged over about 0.1 eV.", "Without a U, r²SCAN can turn an insulating oxide or halide with moments into a metal.", "r²SCAN can give a metal moments that are too large, or that the real one lacks, and can choose the wrong order."], "caution": "Some of these results are doubtful; see the notes after them.", "structure": {"cell": {"a": 5.849, "c": 7.158}, "sites": [["Ba", "1a", 0, 0, 0], ["Ba", "2d", "1/3", "2/3", 0.3339], ["Zr", "1b", 0, 0, 0.5], ["Nb", "2d", "1/3", "2/3", 0.8378], ["O", "3e", 0.5, 0, 0], ["O", "6i", 0.1695, 0.8305, 0.6713]], "relaxed_in": "r²SCAN", "starting_structure": "a calculated one, made by putting other elements into a structure from the Materials Project or the Crystallography Open Database and relaxing it with the learned potential PET-OMat"}, "values": {"magnetic_order": "ferromagnetic", "kind_of_order_is_decided_in_this_method": false, "net_moment_μB_per_formula_unit": 0.47, "magnetisation_T": 0.026, "site_moments_μB": {"Nb": 0.11}, "spin_polarisation_at_fermi_level_percent": 4, "list_of_orders": [{"order": "spins opposed in all of the Nb–Nb pairs at 5.90 Å (0.3 μB on Nb)", "energy_meV_per_magnetic_atom": -15.9}, {"order": "parallel spins", "energy_meV_per_magnetic_atom": 0}, {"order": "no moments", "energy_meV_per_magnetic_atom": 8.3}]}, "ground_state": {"method": "r²SCAN", "program": "dft", "energy_above_hull_meV_per_atom": 13}, "notes_on_the_results": {"notes": ["By their coarse meshes of k-points, the list's energies can be several meV off.", "The magnetic order is undecided, since the lowest states are too close to rank with confidence. One of them has opposed spins and no net moment, and the values are for another. The pairs that O bridges at over 140° are Nb–O–Nb at 4.10 Å (180°).", "This is the lowest state, but for one that is told of below, found from ten collinear starts. The list's distances and energies, per Nb, are from rougher runs with fewer k-points, on the structure relaxed from parallel spins. With the full k-points, and relaxed only where that promised a gain, the best other state lies 0.2 meV per Nb lower. That is so slight that parallel spins are shown by convention. One rougher run, whose opposed spins are slight within the atomic spheres, ended 8.9 meV per Nb below parallel spins, and isn't counted among the other states.", "The ground state's Fermi level lies about 0.8 eV above a gap of about 2.9 eV, with 2 electrons between them for every 15 atoms."]}}